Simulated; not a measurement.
{"formula": "C18H12MnN2O4", "space_group": "P-1", "property": "effective masses", "method": {"name": "r²SCAN+rVV10 without spin–orbit coupling or phonons, as the bare bands' conductivity masses, averaged over each edge's carriers at 300 K", "program": "The DFT code and BoltzTraP2 26.3.1"}, "notes": ["A carrier's mass is the harmonic mean over directions.", "The distance to the next band is the least at one k-point, among the states within 0.1 eV of the edge.", "The moments are held in their order, which a real crystal may have lost at 300 K. Another order, even of nearly the same energy, can halve or double a heavy mass.", "Values are capped at 50 mₑ. A heavier mass is only rough, and the interpolation's noise can make it far too light.", "The remaining notes are on the crystal's structure and ground state.", "Without a U, the gap in r²SCAN+rVV10 of a compound with moments on an open d shell can be several times too narrow.", "r²SCAN+rVV10 can choose the wrong magnetic order, or give one to a crystal that really has none."], "caution": "Some of these results are doubtful; see the notes after them.", "values": {"electron_mass_mₑ": 7.9, "electron_masses_by_direction_mₑ": {"at 4° from [101]": 2.9, "at 19° from [11−1]": 42, "at 23° from b": "over 50"}, "electron_density_of_states_mass_mₑ": 6.8, "effective_density_of_conduction_states_at_300_K_per_cm3": 4.5e+20, "distance_to_the_next_conduction_band_of_its_spin_eV": 0.0, "hole_mass_mₑ": "over 50", "hole_masses_by_direction_mₑ": {"at 22° from [110]": 38, "at 14° from the normal to the ab plane": "over 50", "at 21° from b": "over 50"}, "hole_density_of_states_mass_mₑ": 14, "effective_density_of_valence_states_at_300_K_per_cm3": 1.3e+21, "distance_to_the_next_valence_band_of_its_spin_eV": 0.0}, "structure": {"cell": {"a": 8.578, "b": 9.043, "c": 11.58, "alpha": 88.64, "beta": 112.67, "gamma": 107.5}, "sites": [["N", "2i", 0.2231, 0.3451, 0.0485], ["N", "2i", 0.2028, 0.6082, 0.311], ["H", "2i", 0.0553, 0.1406, 0.0741], ["H", "2i", 0.0172, 0.4395, 0.3535], ["H", "2i", 0.049, 0.7435, 0.5163], ["H", "2i", 0.0794, 0.8918, 0.7065], ["H", "2i", 0.2432, 0.1362, 0.2931], ["H", "2i", 0.2086, 0.457, 0.5793], ["H", "2i", 0.3804, 0.1914, 0.4928], ["H", "2i", 0.3334, 0.9616, 0.1376], ["H", "2i", 0.4158, 0.7928, 0.831], ["H", "2i", 0.3819, 0.4376, 0.7396], ["H", "2i", 0.4139, 0.5448, 0.0423], ["H", "2i", 0.4054, 0.7778, 0.2857], ["Mn", "2i", -0.0234, 0.6224, 0.1319], ["C", "2i", 0.0183, 0.0841, 0.6063], ["C", "2i", 0.0364, 0.1781, 0.7175], ["C", "2i", 0.0261, 0.8555, 0.51], ["C", "2i", 0.0439, 0.9384, 0.6161], ["C", "2i", 0.1803, 0.2337, 0.1195], ["C", "2i", 0.1518, 0.5201, 0.3926], ["C", "2i", 0.2174, 0.7133, 0.9692], ["C", "2i", 0.2876, 0.2332, 0.2446], ["C", "2i", 0.2601, 0.5304, 0.5185], ["C", "2i", 0.3799, 0.4576, 0.1019], ["C", "2i", 0.3608, 0.863, 0.9827], ["C", "2i", 0.368, 0.7095, 0.3546], ["C", "2i", 0.4482, 0.3538, 0.3015], ["C", "2i", 0.4079, 0.9793, 0.0785], ["C", "2i", 0.4534, 0.8845, 0.9042], ["C", "2i", 0.433, 0.6361, 0.565], ["C", "2i", 0.4945, 0.467, 0.2257], ["C", "2i", 0.5135, 0.2733, 0.5208], ["O", "2i", 0.035, 0.8837, 0.2093], ["O", "2i", 0.1197, 0.3233, 0.7309], ["O", "2i", 0.16, 0.6178, 0.8729], ["O", "2i", 0.1678, 0.6881, 0.0589]], "relaxed_in": "r²SCAN+rVV10", "starting_structure": "a measured one from the Crystallography Open Database"}, "ground_state": {"method": "r²SCAN+rVV10", "program": "dft", "energy_above_hull_meV_per_atom": 203, "magnetic_order": "antiferromagnetic"}, "notes_on_the_results": {"notes": ["Electrons: 2.92 mₑ at 4° from [101], 41.7 at 19° from [11−1] and 67 at 23° from b, with a harmonic mean of 7.88. Their density-of-states mass, with all bands and valleys, is 6.83 mₑ. At the edge's own wavevector, the next band of its spin lies 0.08 eV higher. Among the states within 0.1 eV of the edge, that vertical distance falls to zero.", "Holes: 38.3 mₑ at 22° from [110], 590 at 14° from the normal to the ab plane and 1300 at 21° from b, with a harmonic mean of 110. Their density-of-states mass, with all bands and valleys, is 13.5 mₑ. At the edge's own wavevector, the next band of its spin lies 0.04 eV lower. Among the states within 0.1 eV of the edge, that vertical distance falls to zero.", "The gap of these bands, 1.09 eV, is well under HSE06's, 2.62, so their edges may be other states than the real ones, or have other shapes.", "The magnetic cell is twice as large as the crystal's primitive cell. That folds the bands, so the next band can be the same one, brought from another wavevector.", "The remaining notes are on the crystal's structure and ground state.", "The crystal's relaxation moved far from the starting structure.", "Its volume ends 10% smaller and its cell's b ends 12% shorter than in the measured structure from which it began, which is beyond the usual error."], "on_the_method": {"known_error": "We have no test on magnets or on bands as narrow as its electrons' and holes', whose masses depend strongly on the functional, and whose real carriers often hop as small polarons."}}, "run_times": {"this_property": ["r²SCAN+rVV10 single point with band energies, 7 runs (148 atoms, 36 k-points, spin-polarised): from 2.6 min (bands at 22 k-points) to 8.9 min (bands at 160 k-points) on 16 vCPUs (AMD EPYC), summing to 50 min.", "BoltzTraP2, band interpolation and Boltzmann transport (148 atoms, 16 bands, 239 irreducible k-points): 4 s on 4 vCPUs (AMD EPYC).", "Together these used 13 vCPU-hours."]}}